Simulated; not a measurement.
{"formula": "Nd2CoPtO6", "space_group": "P2_1/c", "property": "electronic permittivity and Born charges", "method": {"name": "HSE06 perturbation theory, with the ions held, on the structure from r²SCAN+U (U = 2.3 eV on Co), in its magnetic order", "program": "our DFT code", "known_error": "In our tests of HSE06 on 15 magnetic insulators, beside four in which it gave no value or didn't finish, the electronic permittivity was typically 6% from the measured one, and no crystal's mean error was much over 10%, except in two compounds of Eu, whose values were 20 and 51% too high, but no tested crystal had 4f in the core."}, "notes": ["The indices and the reflectance, at normal incidence, hold well below the gap and above the vibrations, and the polarisability is by Clausius and Mossotti's relation. A single permittivity is a mean over directions, and the single index and the reflectance follow from the mean electronic permittivity. The principal indices are listed lowest first, and the birefringence is their spread.", "Tensors have x along a and y in the plane of a and b, and a Born tensor is that of the atom at its site's listed position, with a row for each direction of the field. An element's sites are numbered in the structure's order.", "The structure's stability wasn't tested in HSE06.", "The values leave out spin–orbit coupling.", "The remaining notes are on the crystal's structure and ground state.", "Nd is calculated as trivalent, with its 4f electrons held in the core, so their moment and levels are left out. Its PAW file is pslibrary's, regenerated with an added f projector that was set by agreement with VASP.", "VASP's runs for spin–orbit coupling didn't start from the ground state's filling of the orbitals, and with a U they may have ended in others.", "In our tests on oxides, the gap in r²SCAN with a U missed measured ones by 0.5 eV on average, and was about as often too wide as too narrow.", "The ground state's values with spin–orbit coupling are our DFT code's without it, plus the changes that VASP finds in r²SCAN+U, since our DFT code can't add it with our PAW files that hold 4f electrons in the core.", "r²SCAN+U can choose the wrong magnetic order, or give one to a crystal that really has none."], "caution": "Some of these results are doubtful; see the notes after them.", "structure": {"cell": {"a": 5.44, "b": 5.801, "c": 9.505, "beta": 124.87}, "sites": [["Nd", "4e", 0.2695, 0.067, 0.7501], ["Co", "2a", 0, 0, 0], ["Pt", "2d", 0.5, 0, 0.5], ["O", "4e", 0.151, 0.0314, 0.2511], ["O", "4e", 0.2469, 0.6953, 0.0498], ["O", "4e", 0.363, 0.2047, 0.0524]], "relaxed_in": "r²SCAN+U (U = 2.3 eV on Co)", "starting_structure": "a calculated one from the Open Quantum Materials Database"}, "values": {"electronic_permittivity": 5.34, "refractive_index": 2.31, "principal_refractive_indices": [2.286, 2.311, 2.333], "birefringence": 0.047, "reflectance_below_the_gap": 0.157, "electronic_polarisability_Å3_per_formula_unit": 17.4, "electronic_permittivity_tensor": [[5.27, 0, -0.06], [0, 5.44, 0], [-0.06, 0, 5.3]], "born_charges_e": [{"site": "Nd", "mean": 4.08, "tensor": [[4.21, -0.26, -0.23], [-0.21, 4.13, 0.12], [0.1, 0.35, 3.9]]}, {"site": "Co", "mean": 2.51, "tensor": [[2.25, -0.25, 0.26], [0.27, 2.7, 0.2], [-0.43, 0.26, 2.56]]}, {"site": "Pt", "mean": 2.67, "tensor": [[2.56, -0.17, -0.14], [-0.01, 2.73, -0.09], [0.12, -0.05, 2.71]]}, {"site": "O1", "mean": -2.21, "tensor": [[-2.03, -0.33, -0.27], [-0.36, -1.71, 0.17], [-0.33, 0.11, -2.9]]}, {"site": "O2", "mean": -2.21, "tensor": [[-2.52, 0.5, 0.08], [0.51, -2.25, -0.11], [0.11, -0.01, -1.85]]}, {"site": "O3", "mean": -2.24, "tensor": [[-2.06, -0.59, 0.37], [-0.47, -2.89, 0.42], [0.28, 0.3, -1.78]]}]}, "ground_state": {"method": "r²SCAN+U", "program": "our DFT code", "energy_above_hull_meV_per_atom": 0, "magnetic_order_without_4f_moments": "antiferromagnetic"}, "notes_on_the_results": {"notes": ["The field's k-mesh was a little too coarse. So HSE06's response is corrected by half of the change that PBEsol+U shows from that mesh to a converged one, since HSE06's electronic permittivity changed by about that share in our tests. Uncorrected, the mean electronic permittivity is 5.30."]}, "run_times": {"this_property": ["Our DFT code, HSE06 single point (40 atoms, 12 k-points, spin-polarised): 22 min on 16 vCPUs (AMD EPYC).", "Our DFT code, HSE06 DFPT permittivity and Born charges with their ground state (40 atoms, 12 k-points, spin-polarised): 85 min on 32 vCPUs (Intel Xeon).", "Our DFT code, PBEsol+U single point, 3 runs (40 atoms, spin-polarised): from 35 s (80 k-points) to 39 s (24 k-points) on 16 vCPUs, summing to 1.9 min.", "Our DFT code, PBEsol+U search for the lowest filling of the orbitals (40 atoms, 9 k-points, spin-polarised, light settings): 4.8 min on 4 vCPUs (Intel Xeon).", "Our DFT code, PBEsol+U single point with band energies, 3 runs (40 atoms, 80 k-points, spin-polarised): from 33 s (bands at 10 k-points) to 72 s (bands at 62 k-points) on 16 vCPUs (AMD EPYC), summing to 2.4 min.", "Our DFT code, PBEsol+U DFPT permittivity and Born charges with their ground state (40 atoms, 12 k-points, spin-polarised): 3.6 min on 16 vCPUs (AMD EPYC).", "Our DFT code, PBEsol+U DFPT permittivity and Born charges with their ground state (40 atoms, 32 k-points, 128-point k-mesh for the field's response in a reduced basis, spin-polarised): 18 min on 32 vCPUs (Intel Xeon).", "Together these used 63 vCPU-hours."]}}